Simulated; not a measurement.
{"formula": "CuMnI4", "space_group": "I-4", "property": "relaxed structure and formation energy", "method": {"name": "r²SCAN+U+rVV10 (U = 1.7 eV on Mn)", "program": "dft", "known_error": "On oxides and halides with a U in our tests, it missed measured formation enthalpies by 0.03 eV per atom and volumes by 2% on average. Its competing phases and elements may have used any of our builds. Put on one zero, their energies agreed within 0.13 meV per atom in nine of ten, but about one magnetic run in fifty ended in another state."}, "notes": ["A learned potential took the relaxation's first steps, and DFT finished it. No distortion of lower symmetry was looked for, except any that an order of spins or orbitals brings, so the crystal may be unstable against one.", "The values with spin–orbit coupling rest on a further run, with no atom moved and the spins started along c. All the others leave it out.", "The hull is built from a list of measured and predicted phases of these elements, in the same method. Most of those were relaxed by a learned potential and then loosely by DFT, which in a few left the potential's cell as it was.", "The energies of the metals with a U, and of O₂, F₂ and Cl₂, each have a shift that is fitted to measured formation enthalpies.", "The states at the Fermi level are averaged over about 0.1 eV.", "The formation energy is relative to fcc Cu, Mn's fitted energy and solid I₂.", "Our list of phases has no other structure of this formula, so none was compared.", "r²SCAN binds monovalent Cu in halides too weakly against divalent Cu and the metal, by 0.3 to 0.5 eV for each Cu atom in our tests against measurement. So it makes the real CuCl, CuBr and CuI unstable, and halides with less Cu too stable.", "r²SCAN+U+rVV10 can choose the wrong magnetic order, or give one to a crystal that really has none."], "caution": "Some of these results are doubtful; see the notes after them.", "values": {"formation_energy_eV_per_atom": -0.434, "energy_above_hull_meV_per_atom": 75, "band_gap_eV": 0.0, "states_at_fermi_level_per_eV_per_atom": 0.63, "unenhanced_sommerfeld_coefficient_mJ_per_K2_per_mol_of_atoms": 1.49, "density_g_per_cm3": 4.93, "volume_Å3_per_atom": 35.12, "magnetic_order": "ferrimagnetic", "kind_of_order_is_decided_in_this_method": true, "net_moment_μB_per_formula_unit": 4.0, "formation_energy_with_spin_orbit_eV_per_atom": -0.43, "band_gap_with_spin_orbit_eV": 0.0, "states_at_fermi_level_with_spin_orbit_per_eV_per_atom": 0.66, "dimensions_of_bonding": 3, "is_polar": false, "nearest_neighbours_Å": {"Cu–I": 2.57, "Mn–I": 2.7}, "neighbours": {"Cu": "4 I at 2.57 Å [CuI₄ tetrahedron, angles 106 to 116°]", "Mn": "4 I at 2.70 Å [MnI₄ tetrahedron, angles 107 to 115°]", "I": "1 Cu at 2.57 Å and 1 Mn at 2.70 Å (Cu–I–Mn 104°)"}, "lowest_mixture_of_other_formulas": [{"formula": "MnI2", "space_group": "P-3m1", "share_of_atoms": 0.5, "formation_energy_eV_per_atom": -0.848, "structure_is_from": "the Materials Project"}, {"formula": "Cu3I4", "space_group": "P-43m", "share_of_atoms": 0.389, "formation_energy_eV_per_atom": -0.217, "structure_is_from": "OQMD"}, {"formula": "I2", "share_of_atoms": 0.111}], "energy_above_that_mixture_meV_per_atom": 75}, "structure": {"cell": {"a": 6.115, "c": 11.273}, "sites": [["Cu", "2a", 0, 0, 0], ["Mn", "2c", 0, 0.5, 0.25], ["I", "8g", 0.2639, 0.2385, 0.1213]], "relaxed_in": "r²SCAN+U+rVV10 (U = 1.7 eV on Mn)", "before_relaxation": {"source": "a calculated one from the Alexandria database", "space_group": "I-4", "cell": {"a": 6.38, "c": 11.481}, "sites": [["Cu", "2a", 0, 0, 0], ["Mn", "2c", 0, 0.5, 0.25], ["I", "8g", 0.2349, 0.2462, 0.1245]]}}, "notes_on_the_results": {"notes": ["Through its 4 I, Cu shares corners with 4 Mn. Through its 4 I, Mn shares corners with 4 Cu.", "The Mn ions lie on a symmetry axis and, by a rough count from the net moment, may have their d level partly filled. Uniform strains that split it led to no clearly lower state, but no run started from a Jahn–Teller distortion that alternates from ion to ion. So r²SCAN+U+rVV10 could have missed a gap that needs such a distortion, or an order of the orbitals or charges.", "Occupations of the d shells' natural orbitals, out of 1 for each spin, with U = 1.7 eV on Mn: Mn, majority 1.00 × 2, 0.99 × 2, 0.98 and minority 0.10, 0.08 × 2, 0.04 × 2.", "The electrons with a U may settle in several states, and this is the lowest that a search found in this cell.", "The crystal comes out as a metal with its U, which suits insulators: a U favours moments, and an order of charges or orbitals that would open a gap can be missed."]}, "run_times": {"relaxation_and_ground_state": ["The learned potential PET-OMat, first guess at the structure, which DFT may not use (6 atoms): 10 s on 4 vCPUs (AMD EPYC).", "r²SCAN+U+rVV10 single point, 12 runs (6 atoms, spin-polarised): from 8 s (3×3×3 k-mesh, light settings) to 37 s (4×4×4 k-mesh, light settings) on 4 vCPUs (Intel Xeon), summing to 4.5 min.", "r²SCAN+U+rVV10 single point, 6 runs (spin-polarised, light settings): from 18 s (12 atoms, 64 k-points) to 44 s (24 atoms, 32 k-points) on 16 vCPUs (Intel Xeon), summing to 3.0 min.", "r²SCAN+U+rVV10 search for the lowest filling of the orbitals, 2 runs (6 atoms, 16 k-points, spin-polarised, light settings): 22 to 27 s each on 4 vCPUs (Intel Xeon).", "r²SCAN+U+rVV10 relaxation, 3 runs (spin-polarised): from 33 s (6 atoms, 432 k-points, 4 steps) to 99 s (12 atoms, 224 k-points, 7 steps) on 16 vCPUs, summing to 2.8 min.", "r²SCAN+U+rVV10 single point with band energies, 2 runs (6 atoms, 432 k-points, spin-polarised): 25 s (bands at 25 k-points) and 47 s (bands at 162 k-points) on 16 vCPUs (Intel Xeon).", "r²SCAN+U+rVV10 single point with density of states (6 atoms, 5×5×5 k-mesh, 10×10×10 k-mesh for the density of states, spin-polarised): 21 s on 16 vCPUs (Intel Xeon).", "r²SCAN+U+rVV10+SOC single point with density of states (6 atoms, 5×5×5 k-mesh, 10×10×10 k-mesh for the density of states): 76 s on 16 vCPUs (Intel Xeon).", "Together these used 2.7 vCPU-hours."]}}